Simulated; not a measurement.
{"formula": "CsNaCeCl6", "space_group": "P-31c", "property": "spin–orbit splittings at the band edges", "method": {"name": "r²SCAN with spin–orbit coupling", "program": "dft", "known_error": "In our tests on 11 semiconductors with no atom heavier than tellurium, r²SCAN's split-off energies were typically 5% under the measured ones (in Carrier and Wei, arXiv:cond-mat/0403409), while its gaps are usually too narrow, and its spin splittings have had only one test against measurement (Sakano et al., arXiv:1205.3005)."}, "notes": ["The bands, and so the gap, were made self-consistent with spin–orbit coupling, with no atom moved.", "The crystal has an inversion, which with time reversal keeps every level twofold, so no band's spins are split.", "Coordinates of k are in the reciprocal axes of the conventional cell.", "The remaining notes are on the crystal's structure and ground state.", "The gap of a halide in r²SCAN+rVV10 is typically 25 to 35% too narrow, by our tests."], "values": {"r²SCAN_gap_without_the_coupling_eV": 1.98, "r²SCAN_gap_with_the_coupling_eV": 1.89, "valence_top_at": "near k = (0.21, 0.21, 0.5)", "conduction_bottom_at": "Γ", "valence_spin_splitting_meV": 0, "valence_spin_splitting_coefficient_α_eV_Å": 0, "conduction_spin_splitting_meV": 0, "conduction_spin_splitting_coefficient_α_eV_Å": 0}, "structure": {"cell": {"a": 7.056, "c": 14.892}, "sites": [["Cs", "2b", 0, 0, 0], ["Na", "2c", "1/3", "2/3", 0.25], ["Ce", "2d", "2/3", "1/3", 0.25], ["Cl", "12i", 0.0148, 0.3809, 0.6474]], "relaxed_in": "r²SCAN+rVV10", "starting_structure": "a calculated one from the Alexandria database"}, "ground_state": {"method": "r²SCAN+rVV10", "program": "dft", "energy_above_hull_meV_per_atom": 44, "magnetic_order": "none"}, "notes_on_the_results": {"notes": ["Without the coupling, neither edge is a threefold level that lies clear of the other bands, so no split-off energy is given."]}, "run_times": {"this_property": ["r²SCAN single point, 2 runs (18 atoms): 19 s (32 k-points) and 30 s (75 k-points) on 4 vCPUs (Intel Xeon).", "r²SCAN single point with band energies, 2 runs (18 atoms, 32 k-points): 7 s (bands at 22 k-points) and 8 s (bands at 29 k-points) on 16 vCPUs (AMD EPYC).", "r²SCAN+SOC single point with band energies (18 atoms, 32 k-points, with a search for the band edges over many further k-points): 18 s on 16 vCPUs (Intel Xeon).", "Together these used 12 vCPU-minutes."]}}